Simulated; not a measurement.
{"film": "amorphous SrTiO₃", "guest": "Pd", "charge": "+2", "method": "Plane-wave PAW DFT in our DFT code, at Γ, in fixed periodic cells with one added atom of the guest. Many starts were proposed by a learned potential, and r²SCAN found every structure here, with a cutoff of 330 eV, coarse grids and a held total spin. Energies are single points at those structures, with a free spin and the program's search for lower electronic states, in r²SCAN, r²SCAN+rVV10 and PBEsol at 570 eV, and in HSE06 and DD-PBE0 at 510 eV. (The cutoffs are smooth, and the program's warnings quote their upper ends, 10% higher.) Another method may prefer another site, spin or path than r²SCAN's. DD-PBE0 is PBE0 with 1/ε∞ of exact exchange, here 0.26. A full shell with a wide gap was tested for a magnetic state only in r²SCAN. There is no spin–orbit coupling, and no thermal or zero-point term. A cell's highest filled and lowest empty Kohn–Sham levels are given where they lie at the guest, shifted for its images, which can put them outside the gap.", "cells": "The film is modelled by 6 periodic cells, with no surface, which were chosen from 8 for a low energy and a wide gap. First the learned potential PET-MAD-S 1.6 quenched them from the melt at a median rate of about 60 K/ps, with springs to keep hot anions from pairing. r²SCAN, in an earlier build of our DFT code, then aged each by keeping whichever of over 100 local disturbances lowered it, and r²SCAN+rVV10 relaxed it to zero stress. This record uses 2 of them.", "check_against_measurements": "This film and charge haven't been checked. In the method's main check, which it missed, singly charged ions' barriers in SiO₂ and As₂Se₃ were about a quarter too low. Six looser comparisons were from 56% too low to 31% too high, and four disputed or doubtful measurements were missed by factors of 2 to 9.", "known_errors": "Cells' barriers scatter by a median 21% of their mean. A missed chain leaves a barrier too high, and a missed site too low. Searched twice as hard from another seed, 11 barriers under 2.8 eV moved by a mean of 7% (37% at worst). Higher ones are usually too high: 11 moved by a mean of 12% (39% at worst), mostly downwards. The RPA, at r²SCAN's structures, differed from 113 full shells' barriers by a mean of 4%, and VASP's r²SCAN from 14 barriers by 1%. In cells four times as large, 9 barriers at charge +1 moved by a mean of 1.4%, and 3 other saddles weren't found again. Real films have rarer and deeper traps, and other defects, than a few small cells do.", "film_alone": {"atoms_in_a_cell": {"O": 63, "Sr": 21, "Ti": 21}, "density_g_per_cm3": 4.22, "r²SCAN_permittivity_at_Γ_as_a_median_of_three_cells": {"static": 15.32, "optical": 3.8}, "gap_at_Γ_eV": {"r²SCAN": 3.57, "r²SCAN+rVV10": 3.56, "PBEsol": 3.17, "HSE06": 4.8, "DD-PBE0": 5.67}}, "definitions": "A cell's barrier is the highest top on the lowest chain of hops found that takes the guest from its lowest site to a site at least 10 Å away, and counts from the lowest site. The search, in r²SCAN, pulled the guest from the low sites in many directions, ran elastic bands between some of them, converged the saddles that mattered, and relaxed to both sides of each. The other methods were run only at the first site and r²SCAN's one or two highest tops, so they can miss their own highest. It's that atom's own barrier, with no field and no other defect. The charge is the whole cell's, and the barrier has no correction for its images. The film's strain energy is that of its atoms as they stand, with the guest taken away, over the untouched film. Its lasting change compares the last site with the first, each emptied and relaxed. Two of the film's atoms count as bonded up to 0.33 Å over their covalent radii's sum, unless both are Si, Ge, B or P and they share two or more N, O or C neighbours. A bond is listed as broken or made only if their distance also changes by over 0.5 Å, and a metal's contacts with metals, Si or Ge aren't listed.", "this_charge's_mean_energy_over_the_stablest_at_mid-gap_eV": {"r²SCAN": 0.0, "HSE06": 0.0}, "mean_barrier_eV": {"r²SCAN": 2.85, "r²SCAN+rVV10": 2.85, "PBEsol": 2.6, "HSE06": 2.93, "DD-PBE0": 2.95}, "methods_spread_percent_of_r²SCAN's": 12, "methods_agree_on_the_cells'_order": true, "rates": {"about": "log₁₀ of the rate a second of such a move, from each method's mean barrier, with an assumed prefactor of 10¹³ a second, no field, and the film and the charge unchanged. An error of 0.2 eV is 1.5 powers of ten at 400 °C.", "100 °C": {"r²SCAN": -25.5, "r²SCAN+rVV10": -25.5, "PBEsol": -22.1, "HSE06": -26.6, "DD-PBE0": -26.8, "r²SCAN's_slowest_and_fastest_cells": [-33.5, -17.4]}, "400 °C": {"r²SCAN": -8.3, "r²SCAN+rVV10": -8.3, "PBEsol": -6.5, "HSE06": -8.9, "DD-PBE0": -9.1, "r²SCAN's_slowest_and_fastest_cells": [-12.8, -3.9]}}, "by_cell": {"cell 1": {"search": "9 paths that a learned potential proposed, 193 pulls and 11 bands met 182 sites and 41 converged saddles, in 10,026 force calls, of which the last 4,905 gained little or nothing.", "barrier_eV": {"r²SCAN": 3.45, "r²SCAN+rVV10": 3.45, "PBEsol": 3.04, "HSE06": 3.56, "DD-PBE0": 3.59}, "r²SCAN": {"lowest_site": {"film's_bonds_changed": {"broken": {"Sr–O": 8}, "made": {"Sr–O": 6}}, "neighbours_Å": "O 2.00, O 2.03, O 2.06, O 2.09", "guest's_Bader_charge_e": 0.83, "cell's_moment_μB": 0, "highest_filled_level": {"over_the_film's_valence_edge_eV": 0.32, "share_on_the_guest": 0.59}, "lowest_empty_level": {"over_the_film's_valence_edge_eV": 2.88, "share_on_the_guest": 0.41}, "film's_strain_energy_eV": 3.84, "atoms_within_3.6_Å_of_the_guest_xyz": "O 0.06 -0.90 -1.79; O 1.83 -0.74 0.45; O -1.83 0.46 -0.82; O -0.12 0.81 1.93; Ti -1.45 0.19 -2.69; Ti 1.96 -2.48 -0.25; Sr -1.64 -2.62 -0.95; O 0.41 -3.21 0.30; Ti -0.77 -0.42 3.15; O -1.70 -1.70 2.33; Ti 1.59 -0.35 -3.03"}, "highest_top": {"distance_from_the_lowest_site_Å": 7.2, "film's_bonds_changed_since_then": {"broken": {"Sr–O": 10}, "made": {"Sr–O": 10}}, "neighbours_Å": "O 1.96, O 2.09, O 2.19, O 2.25", "guest's_Bader_charge_e": 0.8, "cell's_moment_μB": 0, "lowest_empty_level": {"over_the_film's_valence_edge_eV": 1.08, "share_on_the_guest": 0.49}, "film's_strain_energy_eV": 3.77, "atoms_within_3.6_Å_of_the_guest_xyz": "O -1.09 -0.32 1.59; O -0.13 2.08 0.18; O 1.14 -1.86 0.21; O 0.12 0.66 -2.15; Ti 1.01 2.00 -1.27; O 2.51 1.09 -0.93; Sr 1.75 -1.06 -2.18; O -0.62 -2.58 -1.51; Ti -2.22 -1.73 1.50; Sr -1.98 -0.64 -2.56; Sr -2.30 2.05 1.23; O -3.18 0.83 -0.95; Sr 0.45 -0.14 3.39; Ti 0.07 -3.43 0.03; O -3.09 -1.64 -0.03; O 2.60 -0.90 2.30"}, "hops": [{"top_eV": 3.13, "neighbours_at_the_top_Å": "O 2.00, O 2.01, O 2.05, Sr 2.94, Sr 2.97", "next_site_eV": 1.23, "neighbours_there_Å": "O 1.98, O 1.99, O 2.09, O 2.11", "guest_moves_Å": 4.9, "film's_largest_move_Å": 2.5, "lesser_sites_passed": 7}, {"top_eV": 2.76, "neighbours_at_the_top_Å": "O 1.90, O 2.05, O 2.10, Sr 2.82", "next_site_eV": 1.01, "neighbours_there_Å": "O 2.00, O 2.00, O 2.06, O 2.06", "guest_moves_Å": 4.9, "film's_largest_move_Å": 1.5, "lesser_sites_passed": 9}, {"top_eV": 3.44, "neighbours_at_the_top_Å": "O 1.95, O 2.04, O 2.14, O 2.23, O 2.34, Ti 2.52", "next_site_eV": 1.39, "neighbours_there_Å": "O 1.99, O 2.01, O 2.04, O 2.12", "guest_moves_Å": 4.9, "film's_largest_move_Å": 2.3, "lesser_sites_passed": 11}, {"top_eV": 2.73, "neighbours_at_the_top_Å": "O 1.92, O 2.04, O 2.08, O 2.63", "next_site_eV": 1.41, "neighbours_there_Å": "O 1.99, O 2.00, O 2.00, O 2.12, Sr 2.79", "guest_moves_Å": 1.4, "film's_largest_move_Å": 1.5, "lesser_sites_passed": 2}, {"top_eV": 3.45, "neighbours_at_the_top_Å": "O 1.96, O 2.09, O 2.19, O 2.25", "next_site_eV": 1.23, "neighbours_there_Å": "O 1.98, O 1.99, O 2.09, O 2.11", "guest_moves_Å": 4.6, "film's_largest_move_Å": 1.1, "lesser_sites_passed": 3}, {"top_eV": 2.52, "neighbours_at_the_top_Å": "O 2.02, O 2.03, O 2.04, O 2.53, Sr 2.63", "next_site_eV": 2.47, "neighbours_there_Å": "O 2.02, O 2.03, O 2.09, O 2.18, Sr 2.58", "guest_moves_Å": 2.1, "film's_largest_move_Å": 1.0, "lesser_sites_passed": 1}], "film's_bonds_changed_at_the_end": {"broken": {"Sr–O": 8}, "made": {"Sr–O": 9}}, "lasting_change_in_the_film_eV": 0.0}}, "cell 2": {"search": "4 paths that a learned potential proposed, 327 pulls and 20 bands met 166 sites and 37 converged saddles, in 12,741 force calls, of which the last 4,169 gained little or nothing.", "barrier_eV": {"r²SCAN": 2.25, "r²SCAN+rVV10": 2.25, "PBEsol": 2.16, "HSE06": 2.3, "DD-PBE0": 2.31}, "r²SCAN": {"lowest_site": {"film's_bonds_changed": "none", "neighbours_Å": "O 1.97, O 1.99, O 2.10, O 2.13", "guest's_Bader_charge_e": 0.84, "cell's_moment_μB": 0, "highest_filled_level": {"over_the_film's_valence_edge_eV": 0.19, "share_on_the_guest": 0.57}, "lowest_empty_level": {"over_the_film's_valence_edge_eV": 2.26, "share_on_the_guest": 0.47}, "film's_strain_energy_eV": 2.33, "atoms_within_3.6_Å_of_the_guest_xyz": "O -0.98 -1.20 1.21; O 0.53 -1.48 -1.21; O -0.33 1.18 1.70; O 0.85 1.20 -1.54; O 1.98 -0.66 1.71; Ti 0.46 -0.84 2.67; Ti 1.30 -0.41 -2.50; Ti -2.15 0.38 1.89; O -2.77 1.26 0.31; Sr -0.15 3.13 0.21"}, "highest_top": {"distance_from_the_lowest_site_Å": 9.0, "film's_bonds_changed_since_then": {"broken": {"Sr–O": 7, "Ti–O": 1}, "made": {"Sr–O": 7, "Ti–O": 1}}, "neighbours_Å": "O 2.04, O 2.04, O 2.06, O 2.29, Sr 2.90, Sr 2.99", "guest's_Bader_charge_e": 0.78, "cell's_moment_μB": 0, "highest_filled_level": {"over_the_film's_valence_edge_eV": 0.08, "share_on_the_guest": 0.47}, "lowest_empty_level": {"over_the_film's_valence_edge_eV": 1.25, "share_on_the_guest": 0.48}, "film's_strain_energy_eV": 2.92, "atoms_within_3.6_Å_of_the_guest_xyz": "O 1.82 0.91 -0.08; O -1.15 1.43 0.88; O -1.79 -0.97 -0.31; O 1.35 -1.55 1.00; O 0.22 -0.63 -2.59; Ti 2.71 -0.86 0.10; Ti -2.66 0.31 1.02; Sr 0.27 -2.68 -1.09; Sr -1.88 0.97 -2.11; O -1.73 -0.91 2.41; Sr 1.40 1.74 2.29; Ti 1.79 2.66 -1.02; O 1.08 2.06 -2.61"}, "hops": [{"top_eV": 2.24, "neighbours_at_the_top_Å": "O 1.97, O 2.04, O 2.22, O 2.59, O 2.59, Sr 2.82, Sr 2.90", "next_site_eV": 0.22, "neighbours_there_Å": "O 2.01, O 2.02, O 2.06, O 2.06", "guest_moves_Å": 4.6, "film's_largest_move_Å": 0.9, "lesser_sites_passed": 8}, {"top_eV": 1.29, "neighbours_at_the_top_Å": "O 1.99, O 2.03, O 2.11, O 2.14", "next_site_eV": 0.17, "neighbours_there_Å": "O 1.97, O 2.00, O 2.04, O 2.05", "guest_moves_Å": 1.5, "film's_largest_move_Å": 0.8}, {"top_eV": 1.61, "neighbours_at_the_top_Å": "O 1.98, O 2.05, O 2.09, O 2.15, O 2.42", "next_site_eV": 0.65, "neighbours_there_Å": "O 1.95, O 2.00, O 2.04, O 2.04", "guest_moves_Å": 1.6, "film's_largest_move_Å": 1.0}, {"top_eV": 1.96, "neighbours_at_the_top_Å": "O 2.02, O 2.05, O 2.08, O 2.21, O 2.39, Sr 2.97", "next_site_eV": 1.03, "neighbours_there_Å": "O 2.01, O 2.02, O 2.08, O 2.10, Sr 2.92, Sr 3.01", "guest_moves_Å": 1.7, "film's_largest_move_Å": 1.1, "lesser_sites_passed": 3}, {"top_eV": 2.25, "neighbours_at_the_top_Å": "O 2.04, O 2.04, O 2.06, O 2.29, Sr 2.90, Sr 2.99", "next_site_eV": 0.7, "neighbours_there_Å": "O 1.96, O 2.04, O 2.05, O 2.10, Sr 2.94, Sr 3.13", "guest_moves_Å": 1.8, "film's_largest_move_Å": 1.5, "lesser_sites_passed": 2}, {"top_eV": 2.0, "neighbours_at_the_top_Å": "O 1.96, O 1.96, O 1.96, O 2.63, Sr 2.92, Sr 3.23", "next_site_eV": 0.61, "neighbours_there_Å": "O 1.97, O 1.97, O 2.05, O 2.10", "guest_moves_Å": 1.5, "film's_largest_move_Å": 1.0, "lesser_sites_passed": 1}], "film's_bonds_changed_at_the_end": {"broken": {"Sr–O": 2}, "made": {"Sr–O": 2}}, "lasting_change_in_the_film_eV": 0.0}}}, "run_times": ["further relaxations at one charge, in r²SCAN at the searches' cutoff, in our DFT code, 2 runs (106 atoms): 106 to 116 s each on one H100.", "a stretch of the search for hops, in r²SCAN at the searches' cutoff, in our DFT code, 5 runs (106 atoms): 453 to 606 s each on one H100.", "searches for saddles and their ends with a learned potential, and not DFT, 4 runs (106 atoms): 642 to 802 s each on one shared H100.", "saddles from proposed paths, in r²SCAN at the searches' cutoff, in our DFT code, 2 runs (106 atoms): 106 to 232 s each on one H100.", "bands that could complete a lower chain, in r²SCAN at the searches' cutoff, in our DFT code, 3 runs (106 atoms): 43 to 79 s each on one H100.", "single points in r²SCAN, with the search for lower states, in our DFT code, 6 runs (105 to 106 atoms): 226 to 2,881 s each on 8 vCPUs (AMD EPYC 9755).", "single points in r²SCAN, then r²SCAN+rVV10, then PBEsol, with the search for lower states, in our DFT code, 6 runs (106 atoms): 257 to 716 s each on 8 vCPUs (AMD EPYC 9755).", "single points in HSE06, then DD-PBE0, with the search for lower states, in our DFT code, 6 runs (106 atoms): 38 to 45 s each on one H100.", "relaxations of the film with the guest taken out, in r²SCAN at the searches' cutoff, in our DFT code, 2 runs (105 atoms): 376 to 456 s each on 4 vCPUs (AMD EPYC 9755)."]}